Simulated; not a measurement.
{"formula": "Hf2GaAs3", "space_group": "P-4m2", "property": "orbital make-up of the electronic states", "method": {"name": "r²SCAN, with Löwdin's projections of the states", "program": "our DFT code", "known_error": "In our tests on 61 crystals, our DFT code and VASP agreed within 0.05 eV on a centre and 1 point on a share nine times in ten, but another choice of orbitals often changes a share by 10 to 60% of itself, and typically moves a centre by 0.1 eV, or by 0.3 for an early metal's d and 0.7 for a metal's p."}, "notes": ["Our DFT code projects the states on free atoms' orbitals, made orthogonal by Löwdin's method, and our own script averages over energy, so counts and shares are approximate.", "A shell's centre is the mean energy of the middle 80% of its filled states, over all its element's atoms, and its marks are the means around their 10% and 90% points. Its count includes its share of the bonds, so a formally empty shell has one too.", "Energies are from the Fermi level, and states are counted down to −17 eV. A shell may have gaps between its marks, so its centre is a mean and needn't be a level. Weight in a distant band can pull a mark far out, and the centre too.", "Densities of states are of both spins, and are converged to about 5%, except beside narrow peaks and in dips. Those at the Fermi level are averaged over about 0.1 eV, so beside a steep edge they take in its tail.", "The rest of the states lies in shells that aren't named, such as most elements' outer s, or in no orbital, as between the atoms. Most metals' empty p shells aren't projected on, so their neighbours' counts and shares take in part of that weight.", "These states are calculated without spin–orbit coupling, which would split Hf 5d."], "values": {"filled_shells": {"Hf 5d": {"electrons_per_atom": 3.1, "centre_eV": -2.82, "lower_mark_eV": null, "upper_mark_eV": -0.6}, "Ga 4s": {"electrons_per_atom": 1.1, "centre_eV": -6.57, "lower_mark_eV": -11.6, "upper_mark_eV": -2.1}, "Ga 4p": {"electrons_per_atom": 2.1, "centre_eV": null, "lower_mark_eV": null, "upper_mark_eV": -0.6}, "As 4s": {"electrons_per_atom": 1.5, "centre_eV": -11.05, "lower_mark_eV": -12.7, "upper_mark_eV": -7.0}, "As 4p": {"electrons_per_atom": 3.6, "centre_eV": -3.16, "lower_mark_eV": -6.3, "upper_mark_eV": -1.1}}, "states_at_the_fermi_level_per_eV_per_atom": 0.28, "mean_states_per_eV_per_atom_in_ranges_from_the_fermi_level": {"−1.5 to 0 eV": 0.47, "−0.3 to 0 eV": 0.32, "0 to 0.3 eV": 0.35, "0 to 1.5 eV": 0.24}, "shares_at_the_fermi_level_percent": {"Hf 5d": 40, "As 4p": 35, "Ga 4p": 15, "Ga 4s": 3, "As 4s": 2, "the rest": 4}, "states_at_the_fermi_level_per_eV_per_atom_of_its_element": {"Hf 5d": 0.34, "Ga 4s": 0.051, "Ga 4p": 0.25, "As 4s": 0.014, "As 4p": 0.2}}, "structure": {"cell": {"a": 3.674, "c": 8.227}, "sites": [["Hf", "2g", 0, 0.5, 0.2725], ["Ga", "1a", 0, 0, 0], ["As", "1b", 0.5, 0.5, 0], ["As", "2g", 0, 0.5, 0.6195]], "relaxed_in": "r²SCAN", "starting_structure": "a calculated one from the Alexandria database"}, "ground_state": {"method": "r²SCAN", "program": "our DFT code", "energy_above_hull_meV_per_atom": 114, "magnetic_order": "none"}, "notes_on_the_results": {"notes": ["Part of Ga 4p lies far down, among the s bands, which pull its lower mark down to −12.2 eV, and can pull its centre too, which comes out at −4.31 eV, so neither is given as a value.", "Part of Hf 5d lies far down, among the s bands, which pull its lower mark down to −8.8 eV, so that isn't given as a value.", "Within 1.5 eV of the Fermi level the density of states, per eV and atom and averaged over about 0.1 eV, is highest (0.72) at −1.00 eV. Within 1.5 eV of the Fermi level it is lowest (0.079) at +1.30 eV."]}, "run_times": {"this_property": ["Our DFT code, r²SCAN single point with density of states (6 atoms, 500 k-points, 2,592-point k-mesh for the density of states): 75 s on 4 vCPUs (AMD EPYC)."]}}